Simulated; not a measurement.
{"formula": "Cu3NbS4", "space_group": "P-43m", "property": "point defect", "of": {"defect": "Ti on Nb's site"}, "method": {"name": "HSE06 supercell at one k-point, with the atoms held where r²SCAN left them after a search in PBEsol, and corrected for its size", "program": "VASP 6.6.1, with our DFT code for the band gap and the permittivities, and pydefect 0.10.1 for the correction", "known_error": "Only two deep acceptors' levels were checked, which were 0.06 and 0.13 eV deeper than measured."}, "notes": ["Where Ti has a partly filled d or f shell, its levels are less sure, since its structures and spins are r²SCAN's, and a hybrid too can misplace such a shell.", "Only the nearest neighbours are listed, so longer bonds may be left out.", "The remaining notes are on the crystal's structure and ground state.", "r²SCAN puts Cu's and Ag's filled d levels too high, so such a compound's gap is typically 0.6 to 1.1 eV too narrow, and can close."], "caution": "Some of these results are doubtful; see the notes after them.", "values": {"host_band_gap_eV": 2.63, "stable_charges": [0, -1], "transition_levels": [{"charges": "0/-1", "above_valence_band_eV": null, "below_conduction_band_eV": null}]}, "structure": {"cell": {"a": 5.485}, "sites": [["Cu", "3c", 0, 0.5, 0.5], ["Nb", "1b", 0.5, 0.5, 0.5], ["S", "4e", 0.2568, 0.2568, 0.2568]], "relaxed_in": "r²SCAN", "starting_structure": "a measured one from the Crystallography Open Database"}, "ground_state": {"method": "r²SCAN", "program": "our DFT code", "energy_above_hull_meV_per_atom": 0, "magnetic_order": "none"}, "notes_on_the_results": {"notes": ["Charges from +3 to −1 were calculated, in a supercell of 48 atoms whose images lie 9.5 Å apart. There, at one mean-value k-point, away from Γ, VASP relaxed 13 defect structures with PBEsol, and then, with r²SCAN, the best at each charge that the defect held. A relaxation stops, often at its first step in the second functional, once it is predicted to gain under 4 meV more in the first or 8 meV in the second, and that gain is counted. One that runs out of steps may have up to 50 meV left. The size correction (after Kumagai and Oba) uses a static permittivity of 6.4.", "VASP then ran HSE06 on three of the defect's structures and on the perfect cell, with the atoms held. Those are the states that were stable in r²SCAN or might become so, and the hybrid hasn't tested any other charge. The valence-band top is the perfect cell's highest level, moved by r²SCAN's step from its k-point to the true top, and the gap of 2.6 eV is HSE06's by our DFT code.", "A carrier is widely spread in the hybrid. In so small a cell its exchange with itself and the size correction then make its level too deep, so that isn't settled. In our tests such acceptors came out 0.15 to 0.35 eV deeper than measured.", "As the Fermi level rises through the gap, the defect's charge goes from 0 to −1. (0/−1) isn't settled, and came out 0.51 eV above the valence-band top and 2.12 eV below the conduction-band bottom. No positive state was found to be stable in the gap (though the crossing (+1/0) lies only 0.03 eV inside the valence band).", "Counting from the valence-band top, the study from r²SCAN's energies, in the same gap, has (0/−1) at 0.30 eV.", "At a charge of −1, it has 4 S at 2.28 Å and 6 Cu at 2.72 Å, where Nb had 4 S at 2.31 Å and 6 Cu at 2.74 Å. At a charge of 0, with one unpaired electron, it has 4 S at 2.28 Å and 6 Cu at 2.73 Å, where Nb had 4 S at 2.31 Å and 6 Cu at 2.74 Å.", "At a charge of 0 a carrier has a wide orbital, which in so small a cell gains up to 0.13 eV too much by exchange with itself, so it may be bound that much less.", "HSE06 often makes so wide a gap too narrow, by a few tenths of an eV or, in the widest, by over 2 eV, so levels may lie further from one edge or both than is given, and one just inside the true gap may be missed."]}, "run_times": {"this_property": ["Our DFT code, r²SCAN single point (8 atoms, 54 k-points): 7 s on 4 vCPUs (AMD EPYC).", "Our DFT code, HSE06 single point with band energies (8 atoms, 54 k-points, bands at 5 k-points): 41 s on 16 vCPUs (AMD EPYC).", "Our DFT code, r²SCAN single point with band energies (8 atoms, 108 k-points, bands at 4 k-points): 8 s on 4 vCPUs (AMD EPYC).", "Our DFT code, r²SCAN DFPT Γ-point phonons, permittivity and Born charges with their ground state (8 atoms, 5×5×5 k-mesh, further k-points of its own for the field's response): 19 s on 16 vCPUs (AMD EPYC).", "pydefect, finite-size charge corrections, 16 runs: 2 to 4 s each on 4 vCPUs, summing to 47 s.", "Its runs, timed or not, include those on the perfect crystal, and the semilocal search for the defect's structures."]}}